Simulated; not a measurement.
{"material": "amorphous Ge₀.₇Er₀.₃O₁.₈₅ on GaN", "family": "amorphous insulators on GaN and silicon carbide", "design": {"channel": "GaN", "host": "Ge", "guest": "Er", "share": 0.3, "nitrogen": 0}, "what": "one cell of amorphous Ge₀.₇Er₀.₃O₁.₈₅", "formula": "Er12Ge28O74", "method": "Quenched from the melt with the learned potential PET-MAD, which also gave the vibrations, and relaxed with its cell in r²SCAN (our DFT code). The gap with vibrations is from one snapshot, so its difference from the gap at rest is noisy. A gap is at Γ. It passes over one filled level for every 20 anions, and up to as many empty ones that are spread over fewer than ten atoms. The optical permittivity is from r²SCAN in VASP.", "check_against_measurements": {"summary": "Barriers for holes were compared with 18 photoemission values from three groups, mostly of simple oxides on GaN. A change of insulator within one group's values was 0.63 eV off, against 1.03 eV for predicting no change, but among the metal oxides alone it was hardly better than predicting no change. Barriers for electrons failed the same check (1.6 eV off, no better than no change), and oxynitrides, the interface's own dipole and the other properties are unchecked.", "properties": {"barrier for holes": {"bar": "missed, with an error in a change of 0.63 eV, where 0.5 was allowed and predicting no change gives 1.03", "least_change_taken_as_resolved": "0.65 eV"}}, "failed": {"barrier for electrons": "an error in a change of 1.63 eV, against a bar of 0.50 and 1.60 for predicting no change"}}, "known_limit": "Against 12 measured cases on GaN and SiC, ten of this method's conduction edges were within about 0.8 eV, as often high as low. MgO's was about 3 eV too low, and that of an oxide of Al and Ti 1.5 eV too high. So a change in the barrier for electrons between insulators was no better than predicting none. Where our DFT code holds a lanthanide's 4f shell in the core, it uses pslibrary's PAW files with an added f projector. That projector was set by agreement with VASP, so a repeat in VASP isn't wholly independent.", "caveats": ["The learned potential treated Er as Y. DFT has Er with its 4f shell in the core, so the edges leave out any 4f levels.", "By our own rule, a cell is partly crystallised if its cations' strongest Bragg peak is over half a perfect crystal's. Glassy ones have 0.15 to 0.4 of it, and some lie between.", "The hybrid's gaps of these glasses can miss those of real films by about 2 eV either way. Silica's is 9.9 eV against a measured 8.9 (Afanas'ev and Stesmans, 2000), and MgO's barriers on GaN are 2.3 eV for holes and 0.1 for electrons, against a measured 1.2 and 2.8 (Supardan and colleagues, 2019)."], "quench_ps": 14.1, "partly_crystallised": false, "density_g_cm3": 5.663, "optical_permittivity_zz": 3.262, "gap_ev": {"r2scan": 3.587, "hse06": 4.745, "dielectric_dependent_pbe0": 6.075, "dielectric_dependent_pbe0_with_vibrations": 5.727}, "cations": {"Er": {"anions_around": 6.667, "median_bond_angstrom": 2.298}, "Ge": {"anions_around": 4.536, "median_bond_angstrom": 1.78}}, "largest_force_left_ev_angstrom": 0.055, "structure_from_learned_potential": {"lattice_angstrom": [[11.609, 0.0, 0.0], [0.0, 11.609, 0.0], [0.0, 0.0, 11.609]], "sites_fractional": [["Ge", 0.2267, 0.9845, 0.1814], ["Er", 0.8364, 0.0575, 0.4478], ["Er", 0.3113, 0.2782, 0.1762], ["Er", 0.7151, 0.3196, 0.5744], ["Ge", 0.6457, 0.2438, 0.2819], ["O", 0.2782, 0.7753, 0.4177], ["O", 0.9149, 0.5663, 0.2323], ["O", 0.2209, 0.1497, 0.66], ["Ge", 0.2149, 0.7422, 0.0113], ["O", 0.6431, 0.4611, 0.4679], ["O", 0.0847, 0.7562, 0.9455], ["O", 0.3796, 0.4721, 0.4631], ["Ge", 0.7875, 0.4929, 0.0331], ["O", 0.8097, 0.5747, 0.6415], ["O", 0.0752, 0.7213, 0.2964], ["O", 0.6674, 0.4126, 0.9929], ["O", 0.0772, 0.9734, 0.7687], ["O", 0.3053, 0.4626, 0.2564], ["O", 0.3132, 0.102, 0.0648], ["Er", 0.4838, 0.8032, 0.0188], ["O", 0.3367, 0.7055, 0.9298], ["Ge", 0.7576, 0.5313, 0.7786], ["Er", 0.8341, 0.7846, 0.5632], ["Ge", 0.7129, 0.9851, 0.9196], ["O", 0.9113, 0.3675, 0.5538], ["O", 0.9323, 0.1325, 0.2777], ["Ge", 0.6622, 0.7781, 0.7888], ["O", 0.7042, 0.8233, 0.9402], ["O", 0.0423, 0.5467, 0.6705], ["Er", 0.369, 0.2818, 0.6772], ["O", 0.28, 0.91, 0.6348], ["Ge", 0.9343, 0.0187, 0.747], ["Ge", 0.07, 0.8417, 0.3884], ["O", 0.3516, 0.9585, 0.2739], ["O", 0.1935, 0.386, 0.5634], ["O", 0.6371, 0.6167, 0.7992], ["O", 0.9312, 0.1713, 0.7479], ["Ge", 0.0161, 0.5936, 0.3399], ["O", 0.9265, 0.6168, 0.4639], ["Ge", 0.5275, 0.8357, 0.5621], ["O", 0.5001, 0.1508, 0.7491], ["Ge", 0.5136, 0.4352, 0.0002], ["O", 0.733, 0.6101, 0.1091], ["Ge", 0.6691, 0.86, 0.3345], ["Ge", 0.1886, 0.4992, 0.6771], ["O", 0.2852, 0.862, 0.0838], ["O", 0.7418, 0.9869, 0.2776], ["O", 0.5197, 0.8247, 0.4035], ["O", 0.5777, 0.1354, 0.1965], ["Ge", 0.2542, 0.7727, 0.5732], ["Ge", 0.1984, 0.0738, 0.9644], ["O", 0.9133, 0.1697, 0.058], ["O", 0.4765, 0.4665, 0.864], ["O", 0.8931, 0.3866, 0.0457], ["O", 0.4667, 0.5512, 0.0897], ["O", 0.5838, 0.8669, 0.1981], ["Ge", 0.5113, 0.399, 0.4439], ["O", 0.9265, 0.8856, 0.4018], ["O", 0.716, 0.1338, 0.6186], ["O", 0.7631, 0.9998, 0.0668], ["O", 0.2205, 0.3694, 0.0413], ["O", 0.1091, 0.9362, 0.2747], ["O", 0.5142, 0.2964, 0.5574], ["O", 0.7546, 0.3103, 0.2007], ["O", 0.1801, 0.134, 0.2283], ["O", 0.8902, 0.7966, 0.1219], ["O", 0.2359, 0.653, 0.6687], ["O", 0.4154, 0.7416, 0.599], ["Ge", 0.5999, 0.0633, 0.6785], ["Ge", 0.2042, 0.3175, 0.9044], ["Ge", 0.0771, 0.2012, 0.3261], ["O", 0.8726, 0.9725, 0.8795], ["O", 0.101, 0.8028, 0.5325], ["O", 0.5521, 0.9866, 0.0119], ["O", 0.7455, 0.7285, 0.3223], ["O", 0.5158, 0.3241, 0.3073], ["O", 0.7593, 0.3815, 0.7652], ["Er", 0.8344, 0.2485, 0.8996], ["Ge", 0.9323, 0.5133, 0.5763], ["Ge", 0.8256, 0.6875, 0.2011], ["Ge", 0.2154, 0.0114, 0.7196], ["O", 0.6428, 0.7657, 0.6284], ["O", 0.0191, 0.3255, 0.2498], ["O", 0.4688, 0.3035, 0.0582], ["O", 0.6594, 0.9545, 0.7726], ["O", 0.509, 0.9818, 0.5878], ["O", 0.1117, 0.9944, 0.0601], ["O", 0.7081, 0.9029, 0.4753], ["O", 0.8425, 0.5677, 0.9049], ["O", 0.8905, 0.9641, 0.6164], ["O", 0.7154, 0.2083, 0.4088], ["Ge", 0.3849, 0.8201, 0.3234], ["Er", 0.4209, 0.6258, 0.7746], ["Er", 0.0603, 0.2547, 0.6271], ["Ge", 0.9008, 0.2717, 0.1689], ["O", 0.2119, 0.6265, 0.1118], ["O", 0.2851, 0.0093, 0.857], ["O", 0.1324, 0.3814, 0.7849], ["O", 0.117, 0.5076, 0.4037], ["O", 0.1174, 0.1891, 0.9134], ["O", 0.3298, 0.4657, 0.7165], ["O", 0.222, 0.2854, 0.3595], ["Er", 0.9363, 0.9921, 0.1524], ["Er", 0.9031, 0.7663, 0.925], ["O", 0.3347, 0.2554, 0.8603], ["O", 0.6852, 0.1392, 0.9042], ["Er", 0.4769, 0.1523, 0.9392], ["Ge", 0.2435, 0.4255, 0.4095], ["Ge", 0.6377, 0.0045, 0.1512], ["Ge", 0.3413, 0.581, 0.172], ["O", 0.8187, 0.77, 0.7566], ["O", 0.41, 0.7103, 0.2227], ["O", 0.0358, 0.1608, 0.4674], ["O", 0.5141, 0.7878, 0.8334]]}, "structure_after_r2scan": {"lattice_angstrom": [[10.964, 0.026, 0.119], [0.026, 11.596, 0.131], [0.119, 0.131, 12.051]], "sites_fractional": [["Ge", 0.2266, 0.9853, 0.1708], ["Er", 0.8323, 0.0439, 0.4424], ["Er", 0.3021, 0.2807, 0.1801], ["Er", 0.7136, 0.3105, 0.5733], ["Ge", 0.6403, 0.2351, 0.2833], ["O", 0.2653, 0.8516, 0.4315], ["O", 0.9328, 0.5681, 0.2326], ["O", 0.221, 0.1459, 0.6618], ["Ge", 0.2102, 0.7455, 0.0143], ["O", 0.6514, 0.4512, 0.4632], ["O", 0.0768, 0.761, 0.947], ["O", 0.376, 0.4769, 0.447], ["Ge", 0.792, 0.4838, 0.0094], ["O", 0.8174, 0.5804, 0.6433], ["O", 0.1197, 0.7026, 0.3306], ["O", 0.6495, 0.432, 0.9859], ["O", 0.0721, 0.9612, 0.7635], ["O", 0.2728, 0.4592, 0.2597], ["O", 0.3123, 0.1183, 0.0595], ["Er", 0.4839, 0.8149, 0.0048], ["O", 0.3376, 0.7113, 0.9337], ["Ge", 0.7519, 0.5231, 0.7677], ["Er", 0.858, 0.7788, 0.5757], ["Ge", 0.7098, 0.9962, 0.9246], ["O", 0.9095, 0.3653, 0.5536], ["O", 0.9263, 0.1177, 0.2804], ["Ge", 0.6668, 0.7893, 0.7886], ["O", 0.7016, 0.8307, 0.9401], ["O", 0.0576, 0.5504, 0.6442], ["Er", 0.369, 0.2795, 0.6781], ["O", 0.2937, 0.903, 0.6652], ["Ge", 0.9283, 0.0183, 0.7362], ["Ge", 0.097, 0.8379, 0.3969], ["O", 0.3629, 0.9677, 0.2506], ["O", 0.2039, 0.3763, 0.5727], ["O", 0.6349, 0.6189, 0.8022], ["O", 0.9431, 0.1717, 0.7296], ["Ge", 0.0187, 0.5922, 0.3488], ["O", 0.9141, 0.6187, 0.4603], ["Ge", 0.5497, 0.8389, 0.5474], ["O", 0.5008, 0.1518, 0.7513], ["Ge", 0.4913, 0.4505, 0.0191], ["O", 0.7773, 0.6185, 0.0712], ["Ge", 0.6651, 0.8409, 0.3215], ["Ge", 0.206, 0.5015, 0.6788], ["O", 0.2895, 0.8617, 0.0815], ["O", 0.7377, 0.972, 0.2769], ["O", 0.5145, 0.84, 0.3924], ["O", 0.5709, 0.1299, 0.1992], ["Ge", 0.258, 0.7793, 0.5916], ["Ge", 0.1925, 0.0945, 0.9652], ["O", 0.9199, 0.1594, 0.0662], ["O", 0.4218, 0.4877, 0.8999], ["O", 0.8948, 0.3723, 0.0338], ["O", 0.4619, 0.5588, 0.1189], ["O", 0.5779, 0.8559, 0.184], ["Ge", 0.5107, 0.3947, 0.4407], ["O", 0.9419, 0.8765, 0.4116], ["O", 0.7213, 0.1283, 0.6108], ["O", 0.7624, 0.9967, 0.0679], ["O", 0.2144, 0.372, 0.0478], ["O", 0.1105, 0.9167, 0.2596], ["O", 0.5073, 0.2901, 0.5506], ["O", 0.7482, 0.3097, 0.1987], ["O", 0.1807, 0.1291, 0.2296], ["O", 0.9005, 0.7996, 0.1238], ["O", 0.2461, 0.6584, 0.6906], ["O", 0.4231, 0.7436, 0.5773], ["Ge", 0.5996, 0.0619, 0.6786], ["Ge", 0.2109, 0.3412, 0.9103], ["Ge", 0.0687, 0.1894, 0.3239], ["O", 0.8718, 0.0107, 0.8762], ["O", 0.1004, 0.7878, 0.5473], ["O", 0.5456, 0.9971, 0.0089], ["O", 0.7302, 0.7052, 0.2965], ["O", 0.5066, 0.3191, 0.3105], ["O", 0.7394, 0.3763, 0.7496], ["Er", 0.8737, 0.2194, 0.9001], ["Ge", 0.9363, 0.5109, 0.5667], ["Ge", 0.8368, 0.6818, 0.1912], ["Ge", 0.2176, 0.0113, 0.7308], ["O", 0.6561, 0.7745, 0.6389], ["O", 0.0184, 0.3154, 0.2436], ["O", 0.4633, 0.3095, 0.0672], ["O", 0.6626, 0.9638, 0.7796], ["O", 0.5192, 0.982, 0.5825], ["O", 0.1092, 0.0025, 0.0566], ["O", 0.7089, 0.8635, 0.4654], ["O", 0.8538, 0.5468, 0.8824], ["O", 0.8843, 0.9613, 0.6129], ["O", 0.7111, 0.196, 0.4053], ["Ge", 0.3735, 0.8364, 0.3222], ["Er", 0.4222, 0.63, 0.7855], ["Er", 0.0618, 0.2436, 0.5993], ["Ge", 0.8985, 0.2695, 0.1605], ["O", 0.1981, 0.6332, 0.1157], ["O", 0.2813, 0.0236, 0.8639], ["O", 0.1441, 0.4201, 0.8011], ["O", 0.0882, 0.4773, 0.4166], ["O", 0.1063, 0.2117, 0.9128], ["O", 0.3629, 0.4683, 0.6939], ["O", 0.2148, 0.2719, 0.3704], ["Er", 0.9364, 0.9851, 0.1582], ["Er", 0.8905, 0.7409, 0.9359], ["O", 0.3379, 0.2661, 0.859], ["O", 0.689, 0.1533, 0.9129], ["Er", 0.484, 0.1708, 0.9418], ["Ge", 0.2352, 0.4142, 0.4134], ["Ge", 0.6289, 0.9992, 0.1505], ["Ge", 0.3222, 0.5866, 0.1922], ["O", 0.8333, 0.7778, 0.7679], ["O", 0.3807, 0.6988, 0.2707], ["O", 0.0217, 0.1447, 0.4617], ["O", 0.51, 0.7966, 0.8284]]}, "run_times": ["r²SCAN and HSE06 on the channel's crystal in our DFT code (4 atoms): 11 s on 16 vCPUs (Intel Xeon).", "melt, quench and vibrations of the glass with PET-MAD, 6 runs (114 atoms): 1,905 to 2,795 s each on 4 vCPUs (AMD EPYC).", "r²SCAN relaxation of the glass in our DFT code, 6 runs (114 atoms): 158 to 923 s each on 16 vCPUs (AMD EPYC, Intel Xeon).", "levels of the glass in our DFT code, once with HSE06 and twice with dielectric-dependent PBE0, 6 runs (114 atoms): 340 to 651 s each on 16 vCPUs (AMD EPYC, Intel Xeon).", "melt and quench of the insulator on the channel with PET-MAD, 10 runs (291 atoms): 856 to 1,694 s each on 16 vCPUs (AMD EPYC, Intel Xeon).", "r²SCAN relaxation of the stack in our DFT code, 10 runs (381 atoms): 420 to 1,597 s each on 16 vCPUs (AMD EPYC, Intel Xeon)."]}